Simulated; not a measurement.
{"formula": "Sc3Ni2Ru", "space_group": "P4/mmm", "property": "plasma frequency and Fermi velocity", "method": {"name": "r²SCAN", "program": "The DFT code and BoltzTraP2 26.3.1", "known_error": "In our tests on 28 metals, its plasma frequencies missed the measured ones by 13% in the median and were mostly too high, most of all in the magnets Fe and FeSn, at 1.7 and 2.6 times the measured."}, "notes": ["BoltzTraP2 interpolated the bands from 1320 irreducible k-points. The sums over the Fermi surface are at 300 K, without spin–orbit coupling. The plasma frequency is Drude's, unscreened. All electrons are taken to have one mean free path λ, which isn't calculated. Correlations that make electrons heavier are left out."], "values": {"plasma_frequency_eV": 4.5, "rms_fermi_velocity_1e5_m_per_s": 4.6, "resistivity_times_mean_free_path_1e-16_ohm_m2": 12.1, "lowest_plasma_frequency_eV": 4.47, "highest_plasma_frequency_eV": 4.52, "resistivity_times_mean_free_path_along_best_axis_1e-16_ohm_m2": 11.8, "resistivity_times_mean_free_path_along_worst_axis_1e-16_ohm_m2": 12.2}, "structure": {"cell": {"a": 3.197, "c": 9.29}, "sites": [["Sc", "1a", 0, 0, 0], ["Sc", "2g", 0, 0, 0.3336], ["Ni", "2h", 0.5, 0.5, 0.1612], ["Ru", "1d", 0.5, 0.5, 0.5]], "relaxed_in": "r²SCAN", "starting_structure": "a calculated one from the Open Quantum Materials Database"}, "ground_state": {"method": "r²SCAN", "program": "dft", "energy_above_hull_meV_per_atom": 5, "magnetic_order": "none"}, "notes_on_the_results": {"notes": ["The plasma frequency is 4.52 eV in the ab plane and 4.47 along c, with a root mean square of 4.50. On their own k-mesh, these sums have 0.58 states per eV and atom at the Fermi level.", "The resistivity times λ is 12.2 × 10⁻¹⁶ Ω m² in the ab plane and 11.8 along c, with a harmonic mean of 12.1."]}, "run_times": {"this_property": ["r²SCAN single point with band energies, 5 runs (6 atoms, 432 k-points): from 11 s (bands at 90 k-points) to 24 s (bands at 320 k-points) on 4 vCPUs (AMD EPYC), summing to 95 s.", "r²SCAN single point with band energies, 2 runs (6 atoms, 432 k-points): 6 s (bands at 484 k-points) and 13 s (bands at 1,320 k-points) on 16 vCPUs (AMD EPYC).", "BoltzTraP2, band interpolation and Boltzmann transport, 4 runs (6 atoms): from 7 s (5 bands, 90 irreducible k-points) to 17 s (6 bands, 1,320 irreducible k-points) on 4 vCPUs (Intel Xeon), summing to 41 s.", "Together these used 14 vCPU-minutes."]}}